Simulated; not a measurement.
{"formula": "Zn2Sn2SbAs3", "space_group": "C2", "property": "band gap under pressure", "method": {"name": "r²SCAN+rVV10, from cells of slightly less and more volume with the shape and atoms relaxed, at 0 K", "program": "dft", "known_error": "In our tests of r²SCAN on nine mostly stiff crystals without moments, the gap's dE/d ln V was on average 1.0 eV from the measured one and its dE/dP 7 meV per GPa, though a soft crystal's error per GPa can be many times that."}, "notes": ["The remaining notes are on the crystal's structure and ground state.", "The ground state's two gaps alone don't show whether spin–orbit coupling has inverted the bands.", "With spin–orbit coupling a gap in r²SCAN+rVV10 is usually too narrow, unless the bands are inverted, so it needn't be nearer the real one than the gap without."], "caution": "Some of these results are doubtful; see the notes after them.", "structure": {"cell": {"a": 13.328, "b": 5.943, "c": 5.956, "beta": 116.46}, "sites": [["Zn", "4c", 0.1314, 0, 0.8672], ["Sn", "4c", 0.1276, 0.4761, 0.3874], ["Sb", "2a", 0, 0.7682, 0], ["As", "2b", 0, 0.2106, 0.5], ["As", "4c", 0.2498, 0.7372, 0.7707]], "relaxed_in": "r²SCAN+rVV10", "starting_structure": "a calculated one from the Open Quantum Materials Database"}, "values": {"gap_slope_with_pressure_meV_per_GPa": 70.2, "gap_slope_with_log_volume_eV": -4.25, "least_direct_gap_slope_with_log_volume_eV": -4.25, "hydrostatic_bulk_modulus_GPa": 60.5}, "ground_state": {"method": "r²SCAN+rVV10", "program": "dft", "energy_above_hull_meV_per_atom": 14, "band_gap_eV": 0.17, "band_gap_with_spin_orbit_eV": 0.06, "magnetic_order": "none"}, "notes_on_the_results": {"notes": ["With 1% less and more volume (steps of 0.01 in ln V), and the shape and atoms relaxed, the pressure changes by +0.62 and −0.59 GPa, which is a bulk modulus of 60.5 GPa. Each 1% of volume changes a by 0.33%, b by 0.33% and c by 0.34%, and the angles too.", "The r²SCAN+rVV10 gap changes by +42 meV when squeezed and by −43 meV when stretched, so dE/d ln V is −4.25 eV and dE/dP is 70.2 meV per GPa.", "The gap stays direct, so the least direct gap has nearly the same slope.", "Spin–orbit coupling more than halves the gap in r²SCAN+rVV10, so these values, which leave it out, may be far off.", "The remaining notes are on the crystal's structure and ground state.", "In r²SCAN+rVV10, a gap as narrow as this crystal's is often half the real one, or less."]}, "run_times": {"this_property": ["r²SCAN+rVV10 relaxation in a fixed cell, 7 runs (8 atoms, 200 k-points): from 8 s (1 step) to 27 s (5 steps) on 16 vCPUs (AMD EPYC), summing to 2.1 min.", "r²SCAN+rVV10 single point with band energies, 3 runs (8 atoms, 128 k-points, bands at 194 k-points): 18 s each on 16 vCPUs (AMD EPYC), summing to 54 s.", "Together these used 49 vCPU-minutes."]}}